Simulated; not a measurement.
{"step": "Pt(CH3)2(CO)2* → Pt(CH3)(CO)2* + CH3*", "face": "Pt(111)", "about": "Part of a network of reactions for the thermal atomic layer deposition of Pt on itself. The slab was cut from the crystal at rev-vdW-DF2's lattice (a = 3.954 Å), and is 6.8 Å thick, with its lowest 50% of atoms held. In rev-vdW-DF2's tests of this slab with Cl, CO and an adatom, a finer k-mesh than the energies' moved an energy of adsorption by up to 0.02 eV (1.5%), a wider cell (where the site was the same) by 0.03 eV (1.7%), and more held layers by 0.04 eV (2.7%), where the percentages are of those energies' mean size.", "method": "Plane-wave PAW DFT in our DFT code. rev-vdW-DF2 made the structures and vibrations, from starts that learned potentials proposed, and r²SCAN+rVV10, optB88-vdW and RPBE are single points on those structures. optB88-vdW is close kin to rev-vdW-DF2, so their agreement shows little, and RPBE has no dispersion, so it binds large fragments too weakly. A star marks what is adsorbed. Each fragment is alone in its cell on a clean face, where a film that grows is crowded and rough. Energies are electronic, with no zero-point energy unless they say so. The slab is Pt76, with its lowest 38 atoms held, in a cell of 1.29 nm² by 25 Å, with a dipole correction. Its k-mesh is 2×2 shifted for structures and 3×3 shifted for energies, which are extrapolated from a Gaussian smearing of 0.2 eV. Each energy had a search for lower electronic states. rev-vdW-DF2's also tested for a magnet, and the other methods have spin only where it found one. Wavenumbers are with the slab held still, so by the reduced mass the stretch of a bond to one of its atoms is too low, by up to about half where that atom is much the lighter. Reactants and products are each at their lowest found, and apart, from runs that aren't among those timed here. For a metal complex that any cycle doses, a whole silane, H2, O2, O3 and N2O, that is only among the forms in which it lands from the gas. Free molecules and solids were relaxed in rev-vdW-DF2 too, in cells and meshes of their own, and each method has one cutoff for them and the slab. Atoms count as bonded within 1.22 times the sum of their covalent radii plus 0.1 Å, and hollows of different stacking aren't told apart.", "search": "The learned potential PET-MAD began 18 scans and 40 guesses with the bonds half made, and refined the lowest, which it also tried at 24 other places. Another learned potential climbed from 32 copies of the lowest tops. DFT tried 2 of the lowest paths, and a lower one may exist. Moves between sites and conformers are taken to be faster than the step. One calculator jumped between all these structures, which is the likely cause of any warning on its trajectory's energy.", "known_errors": ["Against 15 barriers of small molecules on Ru, Rh, Ir and NiAl, derived from measurements (three are those of functionals that match molecular beams, one of them RPBE), the mean absolute error was 0.41 eV (46% of the mean size) in rev-vdW-DF2, 0.50 (55%) in r²SCAN+rVV10, 0.35 (39%) in optB88-vdW and 0.16 (18%) in RPBE. On average rev-vdW-DF2 put the 7 from the gas 0.56 eV (77%) too low, the 5 splittings on the surface 0.29 eV (31%) too low and the 3 recombinations 0.28 eV (22%) too high. In rev-vdW-DF2, 29 differences between them of over 0.2 eV (0.87 on average) were 58% off, and 86% had the right sign. So rev-vdW-DF2 missed our pass mark (0.2 eV and 25%, with differences under 50% off and 85% right in sign). RPBE met it. Trends between faces are barely tested. No measured case had a halogen, a precursor or a large ligand, or was on Mo or a silicide.", "In all 26 whole reactions that were checked against tabulated enthalpies (of metal halides, carbonyls and RuO₄), all four methods put the way from the gaseous precursor to the film too far uphill, by a mean 1.6 to 1.9 eV a molecule (47% to 57% of the mean size). Their spread doesn't show this error, and how it's shared among the steps is unknown.", "A random 162 steps were searched again on PET-MAD alone, about three times as hard and from another seed. In rev-vdW-DF2 its top was over 0.1 eV lower (about 14% of a typical barrier) in 24, and that much higher in 11. Only 10 of the lower ones were converged saddles that lead to the products, and those were at most 0.5 eV lower.", "As a test of the program alone, VASP made r²SCAN+rVV10 single points on the same structures for 1099 steps of smaller fragments without spin. Its barriers differed from our DFT code's by a mean 0.004 eV (0.6% of their mean size), and by at most 0.03."], "outcome": "The top is a saddle that was converged on DFT's forces, with a negative curvature along its mode. DFT relaxations from its two sides gave the structures before and after it. Those could stop at 0.05 eV/Å, so either may be a shelf and no true minimum.", "top_above_the_reactants_eV": {"rev-vdW-DF2": 0.73, "r²SCAN+rVV10": 0.62, "optB88-vdW": 0.81, "RPBE": 0.99, "range": "0.37 eV, 47% of their mean size (0.19 eV without RPBE)"}, "top_above_the_free_molecule_eV": {"rev-vdW-DF2": -2.01, "r²SCAN+rVV10": -2.61, "optB88-vdW": -1.93, "RPBE": -0.12, "range": "2.49 eV, 149% of their mean size (0.68 eV without RPBE)", "signs": "agree"}, "reaction_energy_eV": {"rev-vdW-DF2": -0.27, "r²SCAN+rVV10": -0.44, "optB88-vdW": -0.19, "RPBE": -0.17, "range": "0.27 eV, 101% of their mean size (0.25 eV without RPBE)", "signs": "agree"}, "rates": {"about": "By transition-state theory, at kT/h over the highest in free energy of the top and the two sides, with no tunnelling, diffusion or count of equivalent paths. Where two fragments meet, a constant is per site, and is to be multiplied by both coverages. The adsorbate's atoms vibrate harmonically on a rigid slab, with imaginary modes and those under 50 cm⁻¹ raised to that, which understates the entropy of what is loosely bound.", "°C": [200, 300, 400], "forward": {"rev-vdW-DF2_zero_point_change_to_the_top_eV": -0.08, "rev-vdW-DF2_prefactor_over_the_top_at_300_°C_per_s": "2.1e+12", "log10_rate_constant_per_s": {"rev-vdW-DF2": [5.4, 6.6, 7.5], "r²SCAN+rVV10": [6.5, 7.6, 8.3], "optB88-vdW": [4.5, 5.9, 6.9], "RPBE": [2.6, 4.4, 5.6], "range": [3.9, 3.2, 2.7], "range_without_RPBE": [2.0, 1.7, 1.4]}}, "backward": {"rev-vdW-DF2_zero_point_change_to_the_top_eV": -0.03, "rev-vdW-DF2_prefactor_over_the_top_at_300_°C_per_s": "1.7e+12", "log10_rate_constant_per_s": {"rev-vdW-DF2": [1.9, 3.7, 5.0], "r²SCAN+rVV10": [1.2, 3.2, 4.5], "optB88-vdW": [1.9, 3.7, 5.0], "RPBE": [0.2, 2.3, 3.8], "range": [1.7, 1.4, 1.2], "range_without_RPBE": [0.7, 0.5, 0.5]}}, "from_the_gas": {"about": "Of an ideal gas that is trapped at every collision, and then either leaves or takes this step, on 15 sites a nm².", "collisions_per_site_and_s_at_10_Pa": [4800.0, 4400.0, 4000.0], "log10_chance_per_collision": {"rev-vdW-DF2": [0.0, 0.0, 0.0], "r²SCAN+rVV10": [0.0, 0.0, 0.0], "optB88-vdW": [0.0, 0.0, 0.0], "RPBE": [-4.5, -4.7, -4.8], "range": [4.5, 4.7, 4.8], "range_without_RPBE": [0.0, 0.0, 0.0]}}}, "in_rev-vdW-DF2": {"apart": {"Pt(CH3)2(CO)2*": "Pt to 4 Pt; C to 1 Pt (×2)", "Pt(CH3)(CO)2*": "Pt to 3 Pt; C to 1 Pt; C to 3 Pt", "CH3*": "C to 1 Pt"}, "along_the_path": {"before": {"eV_against_the_top_on_the_structures_mesh": -0.6, "parting_Pt1–C6_Å": 2.08, "bonded": "Pt to 3 Pt; C to 1 Pt (×2)"}, "top": {"eV_against_the_top_on_the_structures_mesh": 0.0, "parting_Pt1–C6_Å": 2.3, "bonded": "Pt to 3 Pt; C to 1 Pt (×3)"}, "after": {"eV_against_the_top_on_the_structures_mesh": -0.63, "parting_Pt1–C6_Å": 3.38, "bonded": "Pt to 3 Pt; C to 1 Pt (×3)"}}, "at_the_top": {"bonds_to_the_slab_Å": {"Pt1–Pt(s)": [2.59, 2.74, 3.06], "C6–Pt(s)": [2.35], "C10–Pt(s)": [1.99], "C12–Pt(s)": [1.93]}, "own_bonds_Å": {"Pt1–C2": 2.08, "Pt1–C6": 2.3, "Pt1–C10": 2.11, "C10–O11": 1.18, "Pt1–C12": 2.14, "C12–O13": 1.17}, "bader_charge_e": -0.05, "bader_charges_e": {"Pt1": 0.36, "C2": -0.13, "C6": -0.26, "C10": 0.91, "O11": -1.05, "C12": 0.94, "O13": -1.06}, "work_function_eV": {"clean": 5.95, "with_it": 5.53}, "d_band_centre_of_the_bonded_atoms_when_clean_eV": -2.18, "largest_move_of_a_slab_atom_Å": 0.26, "wavenumbers_cm-1": "287i 44 56 72 80 84 95 137 146 185 198 222 228 299 320 364 423 432 456 458 518 528 710 731 824 1127 1182 1337 1357 1380 1407 1816 1879 2768 2895 2939 3032 3057 3087", "structure_Å": "Pt1 0.00 0.00 2.13; C2 -1.39 -0.96 3.34; H3 -1.36 -2.04 3.17; H4 -1.07 -0.71 4.37; H5 -2.40 -0.57 3.16; C6 1.42 -1.75 2.54; H7 2.41 -2.14 2.19; H8 0.80 -2.59 2.86; H9 1.73 -1.11 3.38; C10 -1.24 1.70 2.18; O11 -1.71 2.22 3.12; C12 1.72 1.27 2.04; O13 2.28 1.70 2.97; Pt(s) -1.05 -0.79 -0.10; Pt(s) 1.59 -1.76 0.19; Pt(s) 1.53 1.10 0.13; Pt(s) -1.27 2.10 0.23"}}, "doubts": ["Some of these results are doubtful; see the notes after them."], "notes_on_the_results": {"doubts": ["Pt(CH3)(CO)2* has a ligand that touches its Pt only by another atom than the usual C, which is 2.75 Å away."]}, "run_times": ["a search for a fragment's poses with the learned potential PET-MAD (89 atoms): 1,714 s on 16 vCPUs (AMD EPYC).", "a search for a step's saddles with the learned potential PET-MAD (89 atoms): 2,173 s on 16 vCPUs (Intel Xeon).", "rev-vdW-DF2 search for a saddle and its ends in our DFT code, with the learned potential PET-MAD choosing the steps (89 atoms): 930 s on 16 vCPUs (AMD EPYC).", "rev-vdW-DF2 relaxation of a slab in our DFT code (76 atoms): 85 s on 16 vCPUs (Intel Xeon).", "rev-vdW-DF2 single point on a slab in our DFT code, with a search for lower electronic states, 3 runs (76 to 89 atoms): 26 to 709 s each on 16 vCPUs (AMD EPYC).", "r²SCAN+rVV10 single point on a slab in our DFT code, with a search for lower electronic states, 2 runs (76 to 89 atoms): 201 to 846 s each on 16 vCPUs (AMD EPYC, Intel Xeon).", "optB88-vdW single point on a slab in our DFT code, with a search for lower electronic states, 2 runs (76 to 89 atoms): 106 to 275 s each on 16 vCPUs (AMD EPYC, Intel Xeon).", "RPBE single point on a slab in our DFT code, with a search for lower electronic states, 2 runs (76 to 89 atoms): 88 to 139 s each on 16 vCPUs (Intel Xeon).", "searches for saddles and their ends with a learned potential, and not DFT (89 atoms): 25 s on one shared H100.", "rev-vdW-DF2 force constants of an adsorbate by finite differences in our DFT code, 3 runs (89 atoms): 613 to 1,446 s each on 16 vCPUs (AMD EPYC, Intel Xeon)."]}